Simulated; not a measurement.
{"formula": "AgCuPdF6", "space_group": "P4_2nm", "property": "phonon spectrum", "method": {"name": "harmonic phonons by finite displacements in r²SCAN", "program": "The DFT code for the forces and phonopy 4.13 for the interpolation, with our own scripts for the force constants and sums", "known_error": "In our tests on crystals that r²SCAN makes magnetic metals, the highest optical frequency at Γ, without any longitudinal shift, was typically 4% from the measured one and at worst 19% (12 crystals), but it gave a stable ferromagnet (hcp Co) a large imaginary mode in two programs."}, "notes": ["The force constants are from frozen waves at 6 distinct wavevectors, on a superlattice that is at least 9 Å across. The softest waves were calculated again with more k-points.", "The electrons are smeared by 0.15 eV, which weakens any anomaly that comes from the Fermi surface.", "On a superlattice under 10 Å across the displacements may be off by 5% or more, since it has few of the long waves on which they rest.", "The sums over the modes are given whether or not the crystal survives to each temperature, and leave out anharmonicity, thermal expansion, the electrons' part and the spins' part.", "The forces are those of its calculated ferrimagnetic order at 0 K.", "The k-points can move a metal's low modes far: in our tests a denser mesh raised one by half in one metal, and made a large imaginary one real in another.", "The spectrum is that of this magnetic state, and weak moments that the real metal lacks could hide an instability.", "An instability that the Fermi surface causes between the calculated wavevectors could be missed, as could a weak one to a uniform strain.", "The Debye temperature is that of a Debye spectrum with the same mean frequency, and can lie far from the usual one, which rests on the sound waves.", "The dispersion's lines are in the reciprocal axes of the conventional cell, and run from Γ up to the wave that doubles the primitive cell. A point with * is interpolated, which is least sure for the lowest branches, and can make a real mode imaginary. On a superlattice under 10 Å across, a low mode with * can be off by half or more, as one was in our test of HfVGe.", "The remaining notes are on the crystal's structure and ground state.", "r²SCAN can choose the wrong magnetic order, or give one to a crystal that really has none."], "caution": "Some of these results are doubtful; see the notes after them.", "structure": {"cell": {"a": 4.909, "c": 9.863}, "sites": [["Ag", "2a", 0, 0, 0], ["Cu", "2a", 0, 0, 0.3336], ["Pd", "2a", 0, 0, 0.6708], ["F", "4c", 0.1806, 0.1806, 0.4893], ["F", "4c", 0.1995, 0.1995, 0.1921], ["F", "4c", 0.2238, 0.2238, 0.8221]], "relaxed_in": "r²SCAN", "starting_structure": "a calculated one from the Alexandria database"}, "values": {"has_imaginary_modes": false, "highest_frequency_cm-1": 454, "optical_frequencies_at_gamma_cm-1": [44, 56, 56, 60, 60, 97, 107, 116, 116, 148, 148, 148, 150, 151, 163, 163, 169, 173, 192, 192, 200, 200, 206, 209, 222, 222, 231, 231, 234, 248, 248, 261, 274, 274, 277, 277, 292, 302, 312, 319, 335, 335, 361, 385, 396, 411, 411, 413, 417, 438, 438], "frequencies_at_zone_boundary_cm-1": {"Z": [21, 21, 34, 34, 71, 71, 79, 79, 86, 86, 108, 108, 129, 129, 148, 148, 161, 161, 164, 164, 196, 196, 200, 200, 205, 205, 217, 217, 219, 219, 231, 231, 248, 248, 252, 252, 279, 279, 294, 294, 306, 306, 334, 334, 344, 344, 391, 391, 411, 411, 415, 415, 438, 438], "M": [29, 29, 61, 61, 78, 78, 100, 100, 111, 111, 118, 118, 122, 122, 127, 127, 155, 155, 159, 159, 164, 164, 178, 178, 189, 189, 197, 197, 202, 202, 253, 253, 268, 268, 280, 280, 281, 281, 285, 285, 307, 307, 338, 338, 340, 340, 399, 399, 411, 411, 419, 419, 436, 436], "A": [43, 43, 57, 57, 81, 81, 96, 96, 112, 112, 115, 116, 125, 128, 136, 136, 141, 150, 154, 154, 154, 156, 175, 175, 186, 192, 197, 207, 207, 233, 249, 249, 261, 261, 268, 271, 271, 280, 301, 301, 305, 307, 338, 338, 339, 346, 392, 402, 411, 411, 416, 422, 436, 436], "X": [57, 57, 69, 69, 84, 84, 88, 88, 104, 104, 119, 119, 128, 128, 134, 134, 152, 152, 160, 160, 171, 171, 184, 184, 199, 199, 218, 218, 228, 228, 236, 236, 248, 248, 258, 258, 275, 275, 283, 283, 299, 299, 308, 308, 354, 354, 368, 368, 417, 417, 449, 449, 451, 451], "R": [59, 59, 68, 68, 72, 72, 97, 97, 109, 109, 114, 114, 131, 131, 148, 148, 151, 151, 155, 155, 160, 160, 178, 178, 204, 204, 221, 221, 227, 227, 234, 234, 248, 248, 260, 260, 275, 275, 285, 285, 299, 299, 307, 307, 356, 356, 368, 368, 418, 418, 446, 446, 454, 454]}, "dispersion_cm-1": {"(ζ, 0, 0)": {"ζ = 0": [0, 0, 0, 44, 56, 56, 60, 60, 97, 107, 116, 116, 148, 148, 148, 150, 151, 163, 163, 169, 173, 192, 192, 200, 200, 206, 209, 222, 222, 231, 231, 234, 248, 248, 261, 274, 274, 277, 277, 292, 302, 312, 319, 335, 335, 361, 385, 396, 411, 411, 413, 417, 438, 438], "ζ = 1/4*": [29, 51, 56, 63, 68, 68, 75, 78, 93, 104, 108, 109, 130, 138, 149, 151, 159, 161, 170, 174, 176, 180, 185, 190, 191, 209, 217, 219, 220, 230, 233, 245, 249, 253, 260, 267, 268, 276, 279, 295, 295, 304, 308, 312, 330, 359, 378, 380, 413, 419, 437, 439, 443, 446], "ζ = 1/2": [57, 57, 69, 69, 84, 84, 88, 88, 104, 104, 119, 119, 128, 128, 134, 134, 152, 152, 160, 160, 171, 171, 184, 184, 199, 199, 218, 218, 228, 228, 236, 236, 248, 248, 258, 258, 275, 275, 283, 283, 299, 299, 308, 308, 354, 354, 368, 368, 417, 417, 449, 449, 451, 451]}, "(ζ, ζ, 0)": {"ζ = 0": [0, 0, 0, 44, 56, 56, 60, 60, 97, 107, 116, 116, 148, 148, 148, 150, 151, 163, 163, 169, 173, 192, 192, 200, 200, 206, 209, 222, 222, 231, 231, 234, 248, 248, 261, 274, 274, 277, 277, 292, 302, 312, 319, 335, 335, 361, 385, 396, 411, 411, 413, 417, 438, 438], "ζ = 1/4*": [35, 39, 41, 70, 76, 78, 90, 92, 98, 103, 114, 116, 123, 131, 136, 149, 152, 156, 162, 168, 173, 177, 180, 186, 192, 206, 207, 213, 217, 228, 235, 246, 246, 260, 262, 267, 278, 281, 283, 287, 296, 303, 310, 331, 336, 363, 368, 380, 410, 415, 427, 438, 451, 452], "ζ = 1/2": [29, 29, 61, 61, 78, 78, 100, 100, 111, 111, 118, 118, 122, 122, 127, 127, 155, 155, 159, 159, 164, 164, 178, 178, 189, 189, 197, 197, 202, 202, 253, 253, 268, 268, 280, 280, 281, 281, 285, 285, 307, 307, 338, 338, 340, 340, 399, 399, 411, 411, 419, 419, 436, 436]}, "(0, 0, ζ)": {"ζ = 0": [0, 0, 0, 44, 56, 56, 60, 60, 97, 107, 116, 116, 148, 148, 148, 150, 151, 163, 163, 169, 173, 192, 192, 200, 200, 206, 209, 222, 222, 231, 231, 234, 248, 248, 261, 274, 274, 277, 277, 292, 302, 312, 319, 335, 335, 361, 385, 396, 411, 411, 413, 417, 438, 438], "ζ = 1/4*": [13, 13, 43, 43, 45, 52, 72, 72, 89, 110, 112, 112, 128, 142, 149, 149, 156, 162, 162, 171, 185, 197, 197, 201, 201, 202, 209, 221, 221, 228, 231, 231, 248, 248, 260, 260, 268, 288, 288, 288, 302, 311, 328, 334, 334, 356, 387, 395, 411, 411, 414, 417, 438, 438], "ζ = 1/2": [21, 21, 34, 34, 71, 71, 79, 79, 86, 86, 108, 108, 129, 129, 148, 148, 161, 161, 164, 164, 196, 196, 200, 200, 205, 205, 217, 217, 219, 219, 231, 231, 248, 248, 252, 252, 279, 279, 294, 294, 306, 306, 334, 334, 344, 344, 391, 391, 411, 411, 415, 415, 438, 438]}}, "density_of_states": {"bin_width_cm-1": 25, "percent_of_modes": [0, 3, 6, 6, 8, 6, 10, 7, 7, 7, 8, 8, 5, 3, 3, 2, 4, 6, 1]}, "mean_frequency_cm-1": 223, "mean_frequency_by_element_cm-1": {"Ag": 116, "Cu": 238, "Pd": 170, "F": 247}, "debye_temperature_of_the_mean_frequency_K": 428, "widest_gap_cm-1": 8, "branch_groups": [{"branches": 48, "range_cm-1": [0, 402], "kinetic_energy_percent": {"F": 64, "Ag": 12, "Pd": 12, "Cu": 11}}, {"branches": 6, "range_cm-1": [410, 454], "kinetic_energy_percent": {"F": 84, "Cu": 12}}], "zero_point_energy_meV_per_atom": 41.5, "vibrational_free_energy_meV_per_atom": {"50 K": 41, "100 K": 38, "200 K": 23, "298 K": -2, "600 K": -120, "1000 K": -334}, "vibrational_entropy_J_per_K_mol_atoms": {"50 K": 2.8, "100 K": 8.8, "200 K": 20.1, "298 K": 28.5, "600 K": 44.9, "1000 K": 57.4}, "isochoric_heat_capacity_J_per_K_mol_atoms": {"50 K": 5.3, "100 K": 12.5, "200 K": 19.7, "298 K": 22.3, "600 K": 24.2, "1000 K": 24.7}, "isochoric_specific_heat_at_298_K_J_per_g_K": 0.511, "mean_on_site_force_constant_N_per_m": {"Ag": 116, "Cu": 258, "Pd": 241, "F": 82}, "rms_displacement_along_one_axis_at_298_K_Å": {"Ag": 0.115, "Cu": 0.093, "Pd": 0.093, "F": 0.134}, "rms_displacement_along_one_axis_at_0_K_Å": {"Ag": 0.043, "Cu": 0.04, "Pd": 0.037, "F": 0.069}, "rms_displacement_by_axis_at_298_K_Å": {"Ag": {"c": 0.1, "perpendicular to c": 0.122}, "Cu": {"c": 0.088, "perpendicular to c": 0.095}, "Pd": {"c": 0.088, "perpendicular to c": 0.095}, "F": {"c": 0.125, "perpendicular to c": 0.139}}}, "ground_state": {"method": "r²SCAN", "program": "dft", "energy_above_hull_meV_per_atom": 48, "magnetic_order": "ferrimagnetic"}, "notes_on_the_results": {"notes": ["The zone's boundary is listed only where a wave doubles the cell. The softest mode there has 33% of its kinetic energy on Ag, 29% on F, 25% on Pd and 14% on Cu, and moves the atoms mostly perpendicular to c.", "It's calculated as a metal, without LO–TO splitting, so if the real crystal has a gap, the top of each band of modes may be too low.", "The remaining notes are on the crystal's structure and ground state.", "Without a U, the gap in r²SCAN of a compound with moments on an open d shell can be several times too narrow."]}, "run_times": {"this_property": ["r²SCAN single point, 93 runs (spin-polarised): from 34 s (18 atoms, 256 k-points) to 7.6 min (36 atoms, 256 k-points) on 16 vCPUs (AMD EPYC), summing to 5.1 h.", "phonopy, phonon spectrum and thermal properties from given force constants (18 atoms): 1 s on 4 vCPUs (AMD EPYC).", "phonopy, phonon density of states from given force constants (18 atoms): 1 s on 4 vCPUs (AMD EPYC).", "phonopy, phonon dispersion from given force constants (18 atoms): 1 s on 4 vCPUs (AMD EPYC).", "Together these used 82 vCPU-hours."]}}